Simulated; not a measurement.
{"property": "migration barrier of a dopant or an impurity", "host": "GeO2", "host_structure": "rutile", "guest": "As", "defect": "interstitial As", "charge": 3, "unpaired_electrons": 0, "choice_of_charge": "A rough first look in r²SCAN tried the charges +5, +3, +1 and −1. This one was taken as the lowest of those over part of the gap. It needn't be the stable one at a given Fermi level.", "definition": "The highest point of the lowest path that was found on which the guest can travel without end in at least one direction, counted from the defect's lowest form (a form is a relaxed local minimum), at a fixed charge and spin. As for diffusion in equilibrium, the path needn't pass through that form, though a guest that starts there has to get out of it first. The guest may take a host atom's site while that atom stays beside it (within 3.3 Å for the lowest form, unless the path has a lower one, and about 4.7 Å on the way, or 0.3 Å more in the larger cell). It leaves out the energy to form the defect, and any trapping at others.", "method": "Plane-wave PAW DFT in our DFT code, on the host's r²SCAN lattice, with the supercell fixed and all atoms free. Forms were relaxed from many starts and joined by climbing-image elastic bands, in r²SCAN at 420 eV, in 96 sites with one mean-value k-point. The search then went on from its low forms and hops in 288 sites with one mean-value k-point. In all it took 134 relaxations and 106 bands in r²SCAN. r²SCAN's barrier is from single points on the deciding structures, at 520 eV with 2×2×2 k-points. HSE06's adds to each of those the change from r²SCAN to HSE06 in the 96-site cell, where both relaxed the forms and the bands. HSE06 had no search of its own. The barrier has no spin polarisation. Single points at 420 eV, with the searches' k-points, then tested the lowest form and the highest saddle against r²SCAN's triplet and, if that lay under 2.5 eV above, against a start with opposite spins. Warnings about magnetism can come from those. A charged cell has a uniform background, and no correction, which would nearly cancel in a barrier. There is no zero-point, thermal, spin–orbit or added dispersion term.", "known_errors": "Against measured barriers of interstitials, r²SCAN missed 13 in covalent semiconductors, mostly silicon, by 0.11 eV on average (at worst 0.75 too low); 5 of H, Li and He in TiO₂, SnO₂ and In₂O₃ by 0.42 eV on average (at worst 1.15 too low); and 10 loosely measured ones, most in nitrides, by 0.43 eV on average (at worst 1.15 too low). HSE06 did about as well. None was of a halogen or in HfO₂, ZrO₂ or Al₂O₃, and a measured barrier can include trapping or be along a harder direction. The search can miss a lower form or path. A second one, with other random starts and twice the effort, moved 3 of 97 barriers by over 0.1 eV. VASP, on the same structures, came within 0.02 eV of 18 r²SCAN barriers of closed-shell defects in hosts with a gap, on average, and 0.11 at worst.", "migration_barrier_eV": {"r2SCAN": 1.76, "HSE06": 1.83}, "r2SCAN_barrier_is_for_travel": "along [0 1 0]", "directions": {"about": "These are r²SCAN's as relaxed, and those by extent count from form A. Directions and planes are in the conventional cell, and stand for their equivalents, which together may span more dimensions than one path does. All but the lowest had a lighter search, and so are upper bounds.", "r2SCAN_barriers_by_extent_of_travel_eV": {"along [0 1 0]": 1.76, "in all three dimensions": 1.99}}, "path": {"about": "Structures and energies here are r²SCAN's as relaxed, before the final single points, and energies count from form A. A letter stands for all of a form's copies by symmetry, and a hop may be taken either way. Up to five of the lowest forms are listed, with those on the path. Other atoms than those named may lie well off their sites.", "forms": {"A": {"r2SCAN_energy_eV": 0.0, "is": "As between the sites, with a displaced Ge atom 2.3 Å from it. Nearest to the guest are 4 O at 1.75 to 1.96 Å."}, "B": {"r2SCAN_energy_eV": 0.91, "is": "As on a site of Ge, with a displaced Ge atom 3.4 Å from it. Nearest to the guest are 6 O at 1.91 to 2.20 Å."}, "C": {"r2SCAN_energy_eV": 0.95, "is": "As 0.3 Å from a site of Ge, with a displaced Ge atom 2.9 Å from it. Nearest to the guest are 4 O at 1.81 to 2.10 Å."}, "D": {"r2SCAN_energy_eV": 1.01, "is": "As on a site of Ge, with a displaced Ge atom 3.8 Å from it. Nearest to the guest are 5 O at 1.84 to 2.15 Å."}, "E": {"r2SCAN_energy_eV": 1.03, "is": "As on a site of Ge, with a displaced Ge atom 3.2 Å from it. Nearest to the guest are 6 O at 1.81 to 1.88 Å."}, "F": {"r2SCAN_energy_eV": 1.13, "is": "As between the sites. Nearest to the guest are 3 O at 1.84 to 1.86 Å and 1 O at 2.20 Å."}, "G": {"r2SCAN_energy_eV": 1.24, "is": "As on a site of Ge, with a displaced Ge atom 3.0 Å from it. Nearest to the guest are 5 O at 1.86 to 2.25 Å."}, "H": {"r2SCAN_energy_eV": 1.64, "is": "As between the sites. Nearest to the guest are 4 O at 1.90 to 2.03 Å and 2 O at 2.25 to 2.27 Å."}}, "hops": [{"hop": 1, "between": ["A", "F"], "largest_moves": "As by 0.7 Å and O by 0.7 Å", "r2SCAN_energies_along_it_eV": [0.0, 0.18, 0.88, 1.31, 1.13]}, {"hop": 2, "between": ["F", "H"], "largest_moves": "Ge by 1.1 Å and As by 0.4 Å", "r2SCAN_energies_along_it_eV": [1.13, 1.43, 1.76, 1.69, 1.64], "is_the_highest": true}, {"hop": 3, "between": ["A", "C"], "largest_moves": "Ge by 1.7 Å and As by 0.8 Å", "r2SCAN_energies_along_it_eV": [0.0, 0.27, 0.87, 1.08, 1.01, 0.95]}, {"hop": 4, "between": ["C", "D"], "largest_moves": "Ge by 1.6 Å", "r2SCAN_energies_along_it_eV": [0.95, 1.26, 1.71, 1.53, 1.13, 1.01]}, {"hop": 5, "between": ["D", "B"], "largest_moves": "Ge by 1.3 Å", "r2SCAN_energies_along_it_eV": [1.01, 1.45, 1.11, 0.92, 0.91]}], "a_sequence_of_hops_that_repeats": [1, 2, 2, 1, 3, 4, 5, 5, 4, 3], "at_the_highest_saddle": "Nearest to the guest are 3 O at 1.84 to 1.90 Å and 1 O at 2.13 Å."}, "r2SCAN_as_relaxed_by_sites_in_the_supercell_eV": {"96": 1.83, "288": 1.76, "96, for the larger cell's form and saddle": 1.83}, "structures": {"about": "The cells are the host's r²SCAN ones. The atoms are those within 4.5 Å of the guest, in Å from it, as r²SCAN relaxed them. The saddle needn't lie beside the lowest form.", "space_group": "P4_2/mnm (136)", "conventional_cell_ang": [[4.41, 0.0, 0.0], [0.0, 4.41, 0.0], [0.0, 0.0, 2.87]], "supercell_ang": [[8.821, 8.821, 8.609], [8.821, -8.821, -8.609], [-8.821, 8.821, -8.609]], "lowest_form": ["As 0.00 0.00 0.00", "O -1.68 0.50 0.00", "O 0.66 -0.03 1.66", "O 0.66 -0.03 -1.66", "O 0.90 1.74 0.00", "Ge -0.51 -2.25 0.00", "O 1.22 -2.50 0.00", "O 2.78 0.31 0.00", "O -1.22 -1.95 -1.60", "O -1.22 -1.95 1.60", "Ge 2.10 1.23 1.53", "Ge 2.10 1.23 -1.53", "Ge -0.28 -1.03 2.95", "Ge -0.28 -1.03 -2.95", "O -1.15 2.55 -1.44", "O -1.15 2.55 1.44", "Ge -2.58 1.27 -1.48", "Ge -2.58 1.27 1.48", "O -1.63 0.33 -2.85", "O -1.63 0.33 2.85", "Ge -0.38 3.47 0.00", "O 1.15 2.10 2.89", "O 1.15 2.10 -2.89", "O 1.10 -2.37 2.84", "O 1.10 -2.37 -2.84", "O -3.39 2.09 0.00", "O 3.30 -1.88 -1.44", "O 3.30 -1.88 1.44", "O -3.82 -0.16 1.43", "O -3.82 -0.16 -1.43", "O -3.32 -2.37 0.00", "O 2.86 0.34 2.92", "O 2.86 0.34 -2.92", "O -1.48 -3.88 0.00", "Ge 2.07 -3.31 1.47", "Ge 2.07 -3.31 -1.47", "Ge 4.19 -1.04 0.00", "O 0.59 -0.16 4.33", "O 0.59 -0.16 -4.33", "O 3.30 2.58 1.41", "O 3.30 2.58 -1.41", "O 0.61 4.19 1.40", "O 0.61 4.19 -1.40", "Ge -0.25 3.40 2.87", "Ge -0.25 3.40 -2.87", "Ge -2.64 -3.26 1.53", "Ge -2.64 -3.26 -1.53"], "highest_saddle": ["As 0.00 0.00 0.00", "O 0.71 1.70 -0.04", "O 0.98 -0.79 -1.39", "O 1.32 -0.64 1.20", "O -1.35 -1.65 -0.03", "O -1.66 0.90 -1.40", "O -1.74 0.98 1.38", "Ge 2.73 0.16 0.08", "Ge -2.76 0.13 -0.02", "Ge -0.40 -2.39 -1.49", "Ge -0.31 2.48 1.44", "Ge -0.47 -2.48 1.41", "Ge -0.30 2.47 -1.50", "O 0.56 -3.07 -0.01", "O 0.53 1.42 2.77", "O 0.54 1.43 -2.83", "O -1.11 -1.31 2.73", "O 2.78 0.94 -1.48", "O -1.18 -1.35 -2.85", "O -1.19 3.18 -0.03", "Ge 1.86 0.04 -2.88", "O 2.89 1.08 1.54", "Ge 1.92 0.10 2.86", "O 3.38 -1.42 -0.04", "O -3.40 -0.80 1.41", "O -3.41 -0.79 -1.45", "Ge -2.53 0.07 2.82", "Ge -2.52 0.05 -2.88", "O 1.07 3.70 1.42", "O 1.06 3.71 -1.47", "O 0.57 -3.02 2.80", "O -3.94 1.47 -0.03", "O 0.56 -3.03 -2.89", "O -1.70 -3.65 -1.47", "O -1.74 -3.68 1.42", "O 1.03 -0.79 4.23", "O -1.18 3.16 2.86", "O -1.19 3.14 -2.91", "O 1.01 -0.80 -4.29", "O 3.25 -1.30 2.80", "O 3.22 -1.32 -2.84"]}, "warnings_in_any_run_including_those_set_aside": {"cutoff_below_recommended": "The cutoff of 420 eV is below the recommended 500 eV.", "neb_end_point": "The last end point is at least 1.297 eV higher than another geometry on the same side of the energy maximum, so the barrier from this end point is underestimated.", "lost_moment": "An atom or the cell lost its initial magnetic moment."}, "run_times": ["a first look at one charge, with several r²SCAN relaxations side by side, in our DFT code (97 atoms): 140 s on 16 vCPUs (AMD EPYC).", "a stretch of the search, which is many r²SCAN relaxations and elastic bands, in our DFT code, 4 runs (97 to 289 atoms): 2,841 to 6,765 s each on 16 vCPUs (AMD EPYC).", "r²SCAN single point, in our DFT code, 2 runs (97 atoms): 21 to 23 s each on 16 vCPUs (AMD EPYC).", "r²SCAN single point, at the higher cutoff and on the finer mesh, in our DFT code, 3 runs (289 atoms): 375 to 388 s each on 16 vCPUs (AMD EPYC).", "relaxations in r²SCAN and then in HSE06, in our DFT code (97 atoms): 131 s on 16 vCPUs (AMD EPYC).", "elastic bands in r²SCAN and then in HSE06, with their ends' relaxations, in our DFT code, 2 runs (97 atoms): 278 to 399 s each on 16 vCPUs (AMD EPYC).", "HSE06 single point, in our DFT code (97 atoms): 61 s on 16 vCPUs (AMD EPYC).", "r²SCAN single points that test a closed shell against spin-polarised states, in our DFT code (289 atoms): 566 s on 16 vCPUs (AMD EPYC).", "r²SCAN and HSE06 single points that test a closed shell against spin-polarised states, in our DFT code, 2 runs (97 atoms): 213 to 216 s each on 16 vCPUs (AMD EPYC)."]}